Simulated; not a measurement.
{"formula": "Zn2Al3CrO8", "space_group": "R-3m", "property": "infrared spectrum", "method": {"name": "r²SCAN+U (U = 1 eV on Cr), from the harmonic vibrations at Γ and the Born charges, with those charges from Berry phases, and with the electronic permittivity in HSE06", "program": "dft", "known_error": "In our tests of r²SCAN on 200 measured infrared and Raman lines of 41 crystals, half of the frequencies were within 1.6% and nine in ten within 7%, soft ones worst, but no intensity was compared with a measurement; none of those tests was on a magnet."}, "notes": ["By symmetry, the optical modes are 4A1g + 5Eg, seen in Raman spectra alone; 6A2u + 8Eu, seen in infrared spectra alone; and 2A1u + A2g, seen in neither.", "Only a few kinds of bond are examined in naming a mode's motion, so it may also stretch others.", "The magnetic order has less symmetry than the atoms, and the modes are averaged over its domains, so any splitting that it causes is left out.", "The lines are at their harmonic, transverse frequencies. Stability away from Γ wasn't calculated. Intensities are areas, averaged over directions and for a mole of the formula as it's written. A relative one has the largest as 100, and is null where symmetry forbids the line. Brackets give the direction of the field that is absorbed. Only the main shares of the kinetic energy are given.", "The remaining notes are on the crystal's structure and ground state.", "In our tests on oxides, the gap in r²SCAN with a U missed measured ones by 0.5 eV on average, and was about as often too wide as too narrow.", "r²SCAN+U can choose the wrong magnetic order, or give one to a crystal that really has none."], "caution": "Some of these results are doubtful; see the notes after them.", "structure": {"cell": {"a": 5.728, "c": 14.258}, "sites": [["Zn", "6c", 0, 0, 0.3739], ["Al", "9d", 0.5, 0, 0.5], ["Cr", "3a", 0, 0, 0], ["O", "6c", 0, 0, 0.2362], ["O", "18h", 0.1505, 0.8495, 0.0917]], "relaxed_in": "r²SCAN+U (U = 1 eV on Cr)", "starting_structure": "a calculated one, made by putting other elements into a structure from the Materials Project or the Crystallography Open Database and relaxing it with the learned potential PET-OMat"}, "values": {"infrared_active_lines": 14, "strongest_line_cm-1": 525, "its_intensity_km_per_mol": 2336, "total_intensity_km_per_mol": 9647, "highest_polar_longitudinal_frequency_cm-1": 816, "lines": [{"frequency_cm-1": 188, "symmetry": "A1g", "relative_intensity": null, "raman_active": true, "kinetic_energy": "Zn 94%"}, {"frequency_cm-1": 189, "symmetry": "Eg", "relative_intensity": null, "raman_active": true, "kinetic_energy": "Zn 95%"}, {"frequency_cm-1": 203, "symmetry": "A2u (∥ c)", "relative_intensity": 4, "raman_active": false, "kinetic_energy": "Zn 56%, Cr 23%, O 17%"}, {"frequency_cm-1": 211, "symmetry": "Eu (⊥ c)", "relative_intensity": 9, "raman_active": false, "kinetic_energy": "Zn 55%, O 18%"}, {"frequency_cm-1": 237, "symmetry": "Eu (⊥ c)", "relative_intensity": 0, "raman_active": false, "kinetic_energy": "Al 43%, Cr 32%, O 22%"}, {"frequency_cm-1": 256, "symmetry": "A1u", "relative_intensity": null, "raman_active": false, "kinetic_energy": "Al 77%, O 23%"}, {"frequency_cm-1": 370, "symmetry": "A2g", "relative_intensity": null, "raman_active": false, "kinetic_energy": "O 100%", "motion": "stretches Al–O"}, {"frequency_cm-1": 370, "symmetry": "Eg", "relative_intensity": null, "raman_active": true, "kinetic_energy": "O 100%", "motion": "stretches Al–O"}, {"frequency_cm-1": 373, "symmetry": "Eu (⊥ c)", "relative_intensity": 1, "raman_active": false, "kinetic_energy": "Al 79%, Cr 19%"}, {"frequency_cm-1": 446, "symmetry": "Eg", "relative_intensity": null, "raman_active": true, "kinetic_energy": "O 99%"}, {"frequency_cm-1": 455, "symmetry": "A2u (∥ c)", "relative_intensity": 52, "raman_active": false, "kinetic_energy": "Cr 46%, O 36%"}, {"frequency_cm-1": 459, "symmetry": "Eu (⊥ c)", "relative_intensity": 63, "raman_active": false, "kinetic_energy": "O 67%, Al 27%", "motion": "stretches Al–O"}, {"frequency_cm-1": 473, "symmetry": "Eu (⊥ c)", "relative_intensity": 41, "raman_active": false, "kinetic_energy": "Al 64%, O 30%"}, {"frequency_cm-1": 486, "symmetry": "A1g", "relative_intensity": null, "raman_active": true, "kinetic_energy": "O 94%", "motion": "stretches Zn–O and Al–O"}, {"frequency_cm-1": 487, "symmetry": "A1u", "relative_intensity": null, "raman_active": false, "kinetic_energy": "O 77%, Al 23%", "motion": "stretches Al–O"}, {"frequency_cm-1": 516, "symmetry": "A2u (∥ c)", "relative_intensity": 61, "raman_active": false, "kinetic_energy": "O 58%, Al 38%"}, {"frequency_cm-1": 522, "symmetry": "Eg", "relative_intensity": null, "raman_active": true, "kinetic_energy": "O 97%"}, {"frequency_cm-1": 525, "symmetry": "Eu (⊥ c)", "relative_intensity": 100, "raman_active": false, "kinetic_energy": "O 62%, Al 25%", "motion": "stretches Al–O"}, {"frequency_cm-1": 584, "symmetry": "Eu (⊥ c)", "relative_intensity": 0, "raman_active": false, "kinetic_energy": "O 99%", "motion": "stretches Al–O"}, {"frequency_cm-1": 627, "symmetry": "A2u (∥ c)", "relative_intensity": 38, "raman_active": false, "kinetic_energy": "O 57%, Al 35%", "motion": "stretches Al–O"}, {"frequency_cm-1": 632, "symmetry": "A2u (∥ c)", "relative_intensity": 0, "raman_active": false, "kinetic_energy": "Al 90%", "motion": "stretches Al–O"}, {"frequency_cm-1": 641, "symmetry": "Eg", "relative_intensity": null, "raman_active": true, "kinetic_energy": "O 99%", "motion": "stretches Al–O and Zn–O"}, {"frequency_cm-1": 649, "symmetry": "Eu (⊥ c)", "relative_intensity": 44, "raman_active": false, "kinetic_energy": "O 66%, Al 26%", "motion": "stretches Al–O and Zn–O"}, {"frequency_cm-1": 653, "symmetry": "A1g", "relative_intensity": null, "raman_active": true, "kinetic_energy": "O 99%"}, {"frequency_cm-1": 736, "symmetry": "A2u (∥ c)", "relative_intensity": 0, "raman_active": false, "kinetic_energy": "O 98%", "motion": "stretches Zn–O and Al–O"}, {"frequency_cm-1": 752, "symmetry": "A1g", "relative_intensity": null, "raman_active": true, "kinetic_energy": "O 100%", "motion": "stretches Zn–O"}]}, "ground_state": {"method": "r²SCAN+U", "program": "dft", "energy_above_hull_meV_per_atom": 2, "magnetic_order": "antiferromagnetic"}, "notes_on_the_results": {"notes": ["Those differ slightly, which adds to the error of any difference between the runs, and can by itself fail a check.", "The field's k-mesh was a little too coarse. So HSE06's response is corrected by half of the change that PBEsol+U shows from that mesh to a converged one, since HSE06's electronic permittivity changed by about that share in our tests. Uncorrected, the mean electronic permittivity is 3.42. In our tests HSE06's electronic permittivity was 5% below the measured one in MnO, and 7 to 25% below PBEsol+U's in four oxides.", "The Born charges, as means over directions and each element's atoms, are 2.17 for Zn, 2.94 for Al, 2.80 for Cr and −1.99 for O. A line's dipole needn't follow from the mean Born charges, since their principal values run from 2.38 to 3.56 for Al."]}, "run_times": {"this_property": ["r²SCAN+U finite-difference Γ-point phonons with their ground state (28 atoms, 36 k-points, spin-polarised): 4.2 min on 16 vCPUs (Intel Xeon).", "r²SCAN+U single point with Berry-phase polarisation, 26 runs (28 atoms, 48 k-points, spin-polarised): 6 to 43 s each on 16 vCPUs, summing to 8.7 min.", "HSE06 single point (28 atoms, 8 k-points, spin-polarised): 14 s on 16 vCPUs (AMD EPYC).", "HSE06 DFPT permittivity and Born charges with their ground state (28 atoms, 8 k-points, spin-polarised): 12 min on 16 vCPUs (AMD EPYC).", "PBEsol+U single point (28 atoms, 36 k-points, spin-polarised): 15 s on 4 vCPUs (AMD EPYC).", "PBEsol+U single point (28 atoms, 150 k-points, spin-polarised): 10 s on 16 vCPUs (AMD EPYC).", "PBEsol+U single point with band energies, 3 runs (28 atoms, 150 k-points, spin-polarised): from 11 s (bands at 29 k-points) to 21 s (bands at 97 k-points) on 16 vCPUs (AMD EPYC), summing to 44 s.", "PBEsol+U DFPT permittivity and Born charges with their ground state (28 atoms, 8 k-points, spin-polarised): 42 s on 16 vCPUs (AMD EPYC).", "PBEsol+U DFPT permittivity and Born charges with their ground state (28 atoms, 36 k-points, further k-points of its own for the field's response, spin-polarised): 29 s on 16 vCPUs (AMD EPYC).", "Together these used 7.4 vCPU-hours."]}}